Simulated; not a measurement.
{"formula": "K3Tl4InBr8", "space_group": "R-3m", "property": "Bader charges", "method": {"name": "r²SCAN+rVV10, with Bader's analysis of the density", "program": "our DFT code", "known_error": "In our tests on over 100 crystals, our DFT code's and VASP's mean charges of an element differed by 0.01 e in the median, and by about 0.3 e at most, in perchlorates, where our DFT code's match a calculation with all the electrons."}, "notes": ["A Bader charge is not an oxidation state: in a salt it's usually smaller, and in an alloy it also counts how the atoms share the space.", "Our own script averages the atoms' charges, and gives any maximum of the density on a bond between two like atoms of a non-metal or metalloid to those atoms.", "The values leave out spin–orbit coupling.", "The remaining notes are on the crystal's structure and ground state.", "Without spin–orbit coupling, the gap in r²SCAN+rVV10 of a halide of Tl or Pb is typically about 10% too narrow.", "With spin–orbit coupling a gap in r²SCAN+rVV10 is usually too narrow, so it needn't be nearer the real one than the gap without."], "values": {"mean_charges_e": {"K": 0.84, "Tl": 0.67, "In": 0.71, "Br": -0.74}, "mean_basin_volumes_Å3": {"K": 21.8, "Tl": 33.3, "In": 31.7, "Br": 42.4}}, "structure": {"cell": {"a": 9.278, "c": 22.906}, "sites": [["K", "9d", 0.5, 0, 0.5], ["Tl", "3a", 0, 0, 0], ["Tl", "9e", 0.5, 0, 0], ["In", "3b", 0, 0, 0.5], ["Br", "6c", 0, 0, 0.2478], ["Br", "18h", 0.1655, 0.8345, 0.0853]], "relaxed_in": "r²SCAN+rVV10", "starting_structure": "a calculated one from the Alexandria database"}, "ground_state": {"method": "r²SCAN+rVV10", "program": "our DFT code", "energy_above_hull_meV_per_atom": 28, "magnetic_order": "none"}, "run_times": {"this_property": ["Our DFT code, r²SCAN+rVV10 single point with Bader charges (16 atoms, 4×4×4 k-mesh): 47 s on 4 vCPUs (Intel Xeon)."]}}